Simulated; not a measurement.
{"material": "amorphous Al₀.₆Si₀.₄O₁.₇ on 4H-SiC", "family": "amorphous insulators on GaN and silicon carbide", "design": {"channel": "4H-SiC", "host": "Al", "guest": "Si", "share": 0.4, "nitrogen": 0}, "what": "band alignment of amorphous Al₀.₆Si₀.₄O₁.₇ on 4H-SiC(0001)", "method": "The line-up is the mean of 10 stacks in r²SCAN, and the insulator's edges are the median of 6 vibrating cells in dielectric-dependent PBE0. All were quenched with the learned potential PET-MAD. The channel's edges are HSE06's, with spin–orbit coupling. The code is our DFT code, but for the channel's lattice and spin–orbit shift and the permittivity, which are VASP's. The interfaces are abrupt, with no interlayer. A stack has a gap if r²SCAN gives it over 0.3 eV at its one k-point. The others are averaged in, and the barriers are unsound if they are the majority. The optical permittivity is from r²SCAN in VASP.", "check_against_measurements": {"summary": "Barriers for holes were compared with 18 photoemission values from three groups, mostly of simple oxides on GaN. A change of insulator within one group's values was 0.63 eV off, against 1.03 eV for predicting no change, but among the metal oxides alone it was hardly better than predicting no change. Barriers for electrons failed the same check (1.6 eV off, no better than no change), and oxynitrides, the interface's own dipole and the other properties are unchecked.", "properties": {"barrier for holes": {"bar": "missed, with an error in a change of 0.63 eV, where 0.5 was allowed and predicting no change gives 1.03", "least_change_taken_as_resolved": "0.65 eV"}}, "failed": {"barrier for electrons": "an error in a change of 1.63 eV, against a bar of 0.50 and 1.60 for predicting no change"}}, "caveats": ["The hybrid's gaps of these glasses can miss those of real films by about 2 eV either way. Silica's is 9.9 eV against a measured 8.9 (Afanas'ev and Stesmans, 2000), and MgO's barriers on GaN are 2.3 eV for holes and 0.1 for electrons, against a measured 1.2 and 2.8 (Supardan and colleagues, 2019)."], "caution": "Some of these results are doubtful; see the notes after them.", "against_photoemission": "This very pair wasn't compared. In the check's Al₂O₃ on 4H-SiC, the insulator's conduction edge over the channel's valence edge is 0.82 eV below one group's measured value, and the barrier for holes is 0.71 eV above one group's measured value. This design may miss by another amount.", "percent_of_stacks_with_a_gap": 100.0, "channel_gap_ev": 3.137, "values": {"electron_barrier_ev": 1.52, "hole_barrier_ev": 3.482, "insulator_gap_ev": 8.139, "density_g_cm3": 2.423, "optical_permittivity": 2.313}, "standard_errors_of_sampling": {"electron_barrier_ev": 0.205, "hole_barrier_ev": 0.195, "insulator_gap_ev": 0.098, "density_g_cm3": 0.053, "optical_permittivity": 0.035}, "definitions": "The barrier for holes is the channel's valence edge less the insulator's, and that for electrons is the insulator's conduction edge less the channel's. By our own rule, the glass's valence edge passes over one filled level for every 20 anions, which in oxides usually puts it 0.2 to 0.7 eV under the highest, and with nitrogen can put it further. Its conduction edge passes over up to as many empty levels that are spread over fewer than ten atoms.", "notes_on_the_results": {"known_limit": "Against 12 measured cases on GaN and SiC, ten of this method's conduction edges were within about 0.8 eV, as often high as low. MgO's was about 3 eV too low, and that of an oxide of Al and Ti 1.5 eV too high. So a change in the barrier for electrons between insulators was no better than predicting none. "}, "run_times": ["r²SCAN and HSE06 on the channel's crystal in our DFT code (8 atoms): 8 s on 16 vCPUs (Intel Xeon).", "melt, quench and vibrations of the glass with PET-MAD, 6 runs (116 atoms): 2,317 to 2,415 s each on 4 vCPUs (AMD EPYC).", "r²SCAN relaxation of the glass in our DFT code, 6 runs (116 atoms): 118 to 211 s each on 16 vCPUs (AMD EPYC, Intel Xeon).", "levels of the glass in our DFT code, once with HSE06 and twice with dielectric-dependent PBE0, 6 runs (116 atoms): 167 to 314 s each on 16 vCPUs (AMD EPYC, Intel Xeon).", "melt and quench of the insulator on the channel with PET-MAD, 10 runs (288 atoms): 636 to 1,595 s each on 16 vCPUs (AMD EPYC, Intel Xeon).", "r²SCAN relaxation of the stack in our DFT code, 10 runs (384 atoms): 119 to 288 s each on 16 vCPUs (AMD EPYC, Intel Xeon)."]}